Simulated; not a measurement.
{"series": "Core levels of the products of the adsorption of the hydrogen halides on bare β-Ga₂O₃(010)", "what_changes": "the halogen", "about": "These values are gathered from the members' own records, and the series may have further members that aren't given here. A pair of members is compared in the methods that have both. The methods disagree on it if two put it in opposite orders, each by more than any stated margin, and it's otherwise too close to tell if one is within that margin. Signs are counted likewise. A percentage is null where the mean size is within the margin. Agreement between methods doesn't show that they're right.", "quantities": [{"quantity": "shift of the named atom's line from the free molecule's, in eV", "methods_and_checks": ["Plane-wave PAW DFT in VASP 6.6.1, as the difference of total energies with and without a core hole, corrected on a surface for the hole's periodic images. Each functional takes the same structure, which r²SCAN+rVV10 in our DFT code relaxed, mostly from a learned potential's proposal. Each element's binding energies are tied to one measured line, so the functionals' agreement on their size shows little, and it's their changes between members that test them. The runs have a frozen core, and on our test molecules r²SCAN's 2p shifts of Al, Si, P and S were on average 6 to 7% larger than all-electron PySCF's, by up to 0.6 eV, and some metals' were off by as large a share or more. A small shift whose initial- and final-state parts nearly cancel can be off by a larger one. A member with unlike atoms of an element gives the sort that its note names. Unless the quantity names an element, that atom can be of another element from one member to the next, as the one that binds comes first. Outside metals each face has its own zero, its vacuum level, so a change of binding energy between faces includes that of their potentials, and spectra wouldn't show it as it stands. Members can differ in their site and coverage, and their own records have the known errors."], "members": [{"member": "HF", "note": "1s of F, bonded to 2 Ga of the surface; counted from free HF's F bonded to H; its sort is unchecked against measurements", "r²SCAN": -2.91, "HSE06": -2.96, "PBEsol": -2.97}, {"member": "HCl", "note": "2p3/2 of Cl, bonded to Ga of the surface; counted from free HCl's Cl bonded to H; its sort is unchecked against measurements", "r²SCAN": -2.78, "HSE06": -2.81, "PBEsol": -2.74}, {"member": "HBr", "note": "3d5/2 of Br, bonded to 2 Ga of the surface; counted from free HBr's Br bonded to H; its sort is unchecked against measurements", "r²SCAN": -1.62, "HSE06": -1.59, "PBEsol": -1.63}], "agreement": {"margin": 0.1, "all methods": {"on_each_member's_sign": {"agree": 3, "disagree": 0}, "on_each_pair's_order": {"agree": 3, "disagree": 0}}, "HSE06 against r²SCAN": {"on_each_member's_sign": {"agree": 3, "disagree": 0}, "on_each_pair's_order": {"agree": 3, "disagree": 0}, "mean_difference": -0.0167, "mean_absolute_difference_as_percent_of_the_mean_size": 1.5, "mean_absolute_difference_in_changes_between_members_as_percent_of_their_mean_size": 6.2}, "PBEsol against r²SCAN": {"on_each_member's_sign": {"agree": 3, "disagree": 0}, "on_each_pair's_order": {"agree": 3, "disagree": 0}, "mean_difference": -0.01, "mean_absolute_difference_as_percent_of_the_mean_size": 1.5, "mean_absolute_difference_in_changes_between_members_as_percent_of_their_mean_size": 7.8}}}, {"quantity": "shift from the substrate's own line, of a surface atom that the species has changed, in eV", "methods_and_checks": ["Plane-wave PAW DFT in VASP 6.6.1, as the difference of total energies with and without a core hole, corrected on a surface for the hole's periodic images. Each functional takes the same structure, which r²SCAN+rVV10 in our DFT code relaxed, mostly from a learned potential's proposal. Each element's binding energies are tied to one measured line, so the functionals' agreement on their size shows little, and it's their changes between members that test them. The runs have a frozen core, and on our test molecules r²SCAN's 2p shifts of Al, Si, P and S were on average 6 to 7% larger than all-electron PySCF's, by up to 0.6 eV, and some metals' were off by as large a share or more. A small shift whose initial- and final-state parts nearly cancel can be off by a larger one. A member with unlike atoms of an element gives the sort that its note names. Unless the quantity names an element, that atom can be of another element from one member to the next, as the one that binds comes first. Outside metals each face has its own zero, its vacuum level, so a change of binding energy between faces includes that of their potentials, and spectra wouldn't show it as it stands. Members can differ in their site and coverage, and their own records have the known errors."], "members": [{"member": "HF", "note": "2p3/2 of surface Ga bonded to 3 O, and to F of the species; the mean of 1 at 0.27 and 1 at 1.07 in r²SCAN; its sort is unchecked against measurements", "r²SCAN": 0.67, "HSE06": 0.69, "PBEsol": 0.66}, {"member": "HCl", "note": "2p3/2 of surface Ga bonded to 3 O, and to Cl of the species; its sort is unchecked against measurements", "r²SCAN": 0.0, "HSE06": -0.05, "PBEsol": 0.04}, {"member": "HBr", "note": "2p3/2 of surface Ga bonded to 3 O, and to Br of the species; the mean of 1 at 0.15 and 1 at 0.91 in r²SCAN; its sort is unchecked against measurements", "r²SCAN": 0.53, "HSE06": 0.52, "PBEsol": 0.54}], "agreement": {"margin": 0.1, "all methods": {"on_each_member's_sign": {"agree": 2, "disagree": 0, "too_close_to_tell": 1}, "on_each_pair's_order": {"agree": 3, "disagree": 0}}, "HSE06 against r²SCAN": {"on_each_member's_sign": {"agree": 2, "disagree": 0, "too_close_to_tell": 1}, "on_each_pair's_order": {"agree": 3, "disagree": 0}, "mean_difference": -0.0133, "mean_absolute_difference_as_percent_of_the_mean_size": 6.7, "mean_absolute_difference_in_changes_between_members_as_percent_of_their_mean_size": 10.4}, "PBEsol against r²SCAN": {"on_each_member's_sign": {"agree": 2, "disagree": 0, "too_close_to_tell": 1}, "on_each_pair's_order": {"agree": 3, "disagree": 0}, "mean_difference": 0.0133, "mean_absolute_difference_as_percent_of_the_mean_size": 5.0, "mean_absolute_difference_in_changes_between_members_as_percent_of_their_mean_size": 7.5}}}]}